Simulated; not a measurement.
{"formula": "SrZn5", "space_group": "P6/mmm", "property": "relaxed structure and formation energy", "method": {"name": "r²SCAN", "program": "dft", "known_error": "On alloys and other crystals with few anions or none in our tests, it missed measured formation enthalpies by 0.05 eV per atom and volumes by 1.5% on average. Its competing phases and elements may have used one too. Put on one zero, their energies agreed within 0.13 meV per atom in nine of ten, but about one magnetic run in fifty ended in another state."}, "notes": ["A learned potential took the relaxation's first steps, and DFT finished it. No distortion of lower symmetry was looked for, except any that an order of spins or orbitals brings, so the crystal may be unstable against one.", "The hull is built from a list of measured and predicted phases of these elements, in the same method. Most of those were relaxed by a learned potential and then loosely by DFT, which in a few left the potential's cell as it was.", "The states at the Fermi level are averaged over about 0.1 eV.", "A label such as Zn1 counts that element's sites, in the structure's order.", "The formation energy is relative to fcc Sr (ferromagnetic in r²SCAN, unlike the real metal; the moments lower it by about 8 meV per atom) and hcp Zn.", "A real form can lie above another if it is made at high pressure or temperature. DFT can also misrank two forms, as r²SCAN puts rutile above anatase, and hcp Co above bcc."], "structure": {"cell": {"a": 5.476, "c": 4.2}, "sites": [["Sr", "1a", 0, 0, 0], ["Zn", "2c", "1/3", "2/3", 0], ["Zn", "3g", 0.5, 0, 0.5]], "relaxed_in": "r²SCAN", "before_relaxation": {"source": "a calculated one from the Materials Project", "space_group": "P6/mmm", "cell": {"a": 5.486, "c": 4.199}, "sites": [["Sr", "1a", 0, 0, 0], ["Zn", "2c", "1/3", "2/3", 0], ["Zn", "3g", 0.5, 0, 0.5]]}}, "values": {"formation_energy_eV_per_atom": -0.233, "energy_above_hull_meV_per_atom": 27, "cohesive_energy_eV_per_atom": 1.76, "band_gap_eV": 0.0, "states_at_fermi_level_per_eV_per_atom": 0.33, "unenhanced_sommerfeld_coefficient_mJ_per_K2_per_mol_of_atoms": 0.77, "density_g_per_cm3": 6.31, "volume_Å3_per_atom": 18.18, "magnetic_order": "none", "dimensions_of_bonding": 3, "is_polar": false, "nearest_neighbours_Å": {"Zn–Zn": 2.63, "Sr–Zn": 3.16}, "neighbours": {"Sr": "18 Zn (6 at 3.16 and 12 at 3.45 Å)", "Zn1": "9 Zn (6 at 2.63 and 3 at 3.16 Å) and 3 Sr at 3.16 Å", "Zn2": "8 Zn (4 at 2.63 and 4 at 2.74 Å) and 4 Sr at 3.45 Å [icosahedron]"}, "lowest_mixture_of_other_formulas": [{"formula": "SrZn4", "space_group": "I4/mmm", "share_of_atoms": 0.738, "formation_energy_eV_per_atom": -0.239, "structure_is_from": "OQMD"}, {"formula": "Sr4Zn51", "space_group": "R-3", "share_of_atoms": 0.262, "formation_energy_eV_per_atom": -0.219, "structure_is_from": "the Materials Project"}], "energy_above_that_mixture_meV_per_atom": 1}, "measured": ["Measured on SrZn5 (Pnma): volume 19.59 Å³/atom (diffraction)."], "notes_on_the_results": {"notes": ["The crystal lies 27 meV per atom above another structure of this formula, a measured one (COD 2310336) in space group Pnma. That structure has a formation energy of −0.260 eV per atom and 18.7 Å³ per atom, and is listed with 24 atoms in its primitive cell. On its own mesh of k-points, that structure's gap is zero in r²SCAN.", "The relaxed crystal is itself among the listed phases, one from the Materials Project, and the Materials Project or the COD lists a sample in its space group.", "No lower state came from starting with parallel spins."]}, "run_times": {"relaxation_and_ground_state": ["r²SCAN single point, 5 runs (6 atoms): from 5 s (150 k-points, spin-polarised) to 20 s (972 k-points) on 4 vCPUs, summing to 48 s.", "r²SCAN relaxation (6 atoms, 441 k-points, 4 steps): 5 s on 4 vCPUs (AMD EPYC 9R45).", "r²SCAN single point with band energies (6 atoms, 490 k-points, bands at 171 k-points): 10 s on 4 vCPUs (Intel Xeon 6975P-C).", "Together these used 4.2 vCPU-minutes."]}}